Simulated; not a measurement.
{"formula": "Ba7AgAu4", "space_group": "Cm", "property": "relaxed structure and formation energy", "method": {"name": "r²SCAN", "program": "dft", "known_error": "On alloys and other crystals with few anions or none in our tests, it missed measured formation enthalpies by 0.05 eV per atom and volumes by 1.5% on average. Its competing phases and elements may have used any of our builds. Put on one zero, their energies agreed within 0.13 meV per atom in nine of ten, but about one magnetic run in fifty ended in another state."}, "notes": ["A learned potential took the relaxation's first steps, and DFT finished it. No distortion of lower symmetry was looked for, except any that an order of spins or orbitals brings, so the crystal may be unstable against one.", "The values with spin–orbit coupling rest on a further run, with no atom moved. All the others leave it out.", "The hull is built from a list of measured and predicted phases of these elements, in the same method. Most of those were relaxed by a learned potential and then loosely by DFT, which in a few left the potential's cell as it was.", "In our tests the cohesive energies of 22 transition metals missed by 0.4 eV per atom on average, and a compound carries its elements' errors in proportion.", "The states at the Fermi level are averaged over about 0.1 eV.", "A label such as Ba1 counts that element's sites, in the structure's order.", "The formation energy is relative to bcc Ba, fcc Ag and fcc Au.", "Our list of phases has no other structure of this formula, so none was compared."], "values": {"formation_energy_eV_per_atom": -0.559, "energy_above_hull_meV_per_atom": 33, "cohesive_energy_eV_per_atom": 3.13, "band_gap_eV": 0.0, "states_at_fermi_level_per_eV_per_atom": 0.68, "unenhanced_sommerfeld_coefficient_mJ_per_K2_per_mol_of_atoms": 1.6, "density_g_per_cm3": 6.23, "volume_Å3_per_atom": 41.22, "magnetic_order": "none", "formation_energy_with_spin_orbit_eV_per_atom": -0.554, "band_gap_with_spin_orbit_eV": 0.0, "states_at_fermi_level_with_spin_orbit_per_eV_per_atom": 0.67, "dimensions_of_bonding": 3, "is_polar": true, "nearest_neighbours_Å": {"Ba–Au": 3.24, "Ba–Ag": 3.34}, "neighbours": {"Ba1": "4 Au (1 at 3.26, 2 at 3.35 and 1 at 3.36 Å)", "Ba2": "3 Au (1 at 3.25 and 2 at 3.34 Å) and 1 Ag at 3.40 Å", "Ba3": "2 Ag at 3.34 Å, 3 Au (1 at 3.35 and 2 at 3.60 Å) and 2 Ba at 4.23 and 4.27 Å", "Ba4 and Ba6": "5 Au at 3.28 to 3.57 Å and 5 Ba at 4.19 to 4.38 Å", "Ba5": "2 Au at 3.24 Å and 2 Ag at 3.34 Å", "Ba7": "4 Au (2 at 3.27 and 2 at 3.62 Å), 1 Ag at 3.42 Å and 1 Ba at 4.19 Å", "Ag": "6 Ba (4 at 3.34, 1 at 3.40 and 1 at 3.42 Å) [octahedron, angles 87 to 96°]", "Au1 and Au2": "6 Ba at 3.24 to 3.36 Å [octahedron, angles 84 to 96°]", "Au3 and Au4": "7 Ba at 3.34 to 3.62 Å"}, "lowest_mixture_of_other_formulas": [{"formula": "Ba3Au2", "space_group": "R-3", "share_of_atoms": 0.833, "formation_energy_eV_per_atom": -0.657, "structure_is_from": "the Materials Project"}, {"formula": "BaAg", "space_group": "Pnma", "share_of_atoms": 0.167, "formation_energy_eV_per_atom": -0.267, "structure_is_from": "the Materials Project"}], "energy_above_that_mixture_meV_per_atom": 33}, "structure": {"cell": {"a": 15.637, "b": 4.597, "c": 14.186, "beta": 104.04}, "sites": [["Ba", "2a", 0, 0, 0], ["Ba", "2a", 0.083, 0, 0.572], ["Ba", "2a", 0.2949, 0, 0.4301], ["Ba", "2a", 0.3878, 0, 0.736], ["Ba", "2a", 0.5415, 0, 0.2796], ["Ba", "2a", 0.6957, 0, 0.8349], ["Ba", "2a", 0.7782, 0, 0.1387], ["Ag", "2a", 0.9225, 0, 0.3621], ["Au", "2a", 0.0416, 0, 0.7859], ["Au", "2a", 0.1579, 0, 0.2081], ["Au", "2a", 0.3399, 0, 0.9694], ["Au", "2a", 0.7428, 0, 0.6035]], "relaxed_in": "r²SCAN", "before_relaxation": {"source": "a calculated one from the Alexandria database", "space_group": "Cm", "cell": {"a": 15.817, "b": 4.63, "c": 14.295, "beta": 104.3}, "sites": [["Ba", "2a", 0, 0, 0], ["Ba", "2a", 0.0816, 0, 0.5709], ["Ba", "2a", 0.2926, 0, 0.4287], ["Ba", "2a", 0.3865, 0, 0.7366], ["Ba", "2a", 0.5411, 0, 0.2795], ["Ba", "2a", 0.6943, 0, 0.8334], ["Ba", "2a", 0.7794, 0, 0.1389], ["Ag", "2a", 0.9217, 0, 0.3622], ["Au", "2a", 0.0403, 0, 0.7851], ["Au", "2a", 0.1576, 0, 0.2069], ["Au", "2a", 0.3386, 0, 0.9703], ["Au", "2a", 0.7422, 0, 0.6014]]}}, "notes_on_the_results": {"notes": ["The relaxed crystal is itself among the listed phases, one from Alexandria.", "No lower state came from starting with parallel or opposed spins. The first, coarse run had moments, which died in the relaxation."]}, "run_times": {"relaxation_and_ground_state": ["The learned potential PET-MAD, first guess at the structure, which DFT may not use (12 atoms): 12 s on 4 vCPUs (Intel Xeon).", "r²SCAN single point, 2 runs (12 atoms): 30 s (80 k-points, light settings) and 51 s (25 k-points, spin-polarised) on 4 vCPUs (AMD EPYC).", "r²SCAN single point, 12 runs (12 atoms, 80 k-points, spin-polarised, light settings): 20 to 38 s each on 16 vCPUs (AMD EPYC), summing to 6.2 min.", "r²SCAN relaxation, 2 runs (12 atoms): 23 s (225 k-points, 2 steps) and 85 s (80 k-points, spin-polarised, 5 steps) on 16 vCPUs (AMD EPYC).", "r²SCAN single point with band energies (12 atoms, 108 k-points, bands at 168 k-points): 46 s on 16 vCPUs (AMD EPYC).", "r²SCAN single point with density of states (12 atoms, 40 k-points, 320-point k-mesh for the density of states): 22 s on 16 vCPUs (AMD EPYC).", "r²SCAN+SOC single point with density of states (12 atoms, 40 k-points, 320-point k-mesh for the density of states): 2.0 min on 16 vCPUs (AMD EPYC).", "Together these used 3.1 vCPU-hours."]}}